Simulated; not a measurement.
{"formula": "NaY3SiS7", "space_group": "P6_3", "property": "electronic permittivity and Born charges", "method": {"name": "HSE06 perturbation theory, with the ions held, on the structure from r²SCAN", "program": "dft", "known_error": "In our tests of HSE06 on 19 crystals without moments, the electronic permittivity was typically 2% from the measured one, and at worst 35% too low."}, "notes": ["The indices and the reflectance, at normal incidence, hold well below the gap and above the vibrations, and the polarisability is by Clausius and Mossotti's relation. A single permittivity is a mean over directions, and the single index and the reflectance follow from the mean electronic permittivity. The principal indices are listed lowest first, and the birefringence is their spread.", "Tensors have x along a and y in the plane of a and b, and a Born tensor is that of the atom at its site's listed position, with a row for each direction of the field. An element's sites are numbered in the structure's order.", "The structure's stability wasn't tested in HSE06.", "The remaining notes are on the crystal's structure and ground state.", "The gap in r²SCAN is typically 20 to 30% too narrow, by our tests."], "values": {"electronic_permittivity": 6.02, "refractive_index": 2.45, "principal_refractive_indices": [2.442, 2.442, 2.474], "birefringence": 0.031, "reflectance_below_the_gap": 0.177, "electronic_polarisability_Å3_per_formula_unit": 36.7, "electronic_permittivity_tensor": [[5.96, 0, 0], [0, 5.96, 0], [0, 0, 6.12]], "born_charges_e": [{"site": "Na", "mean": 0.92, "tensor": [[0.93, -0.01, 0], [0.01, 0.93, 0], [0, 0, 0.89]]}, {"site": "Y", "mean": 3.93, "tensor": [[3.63, 0, -0.28], [0.1, 4.24, -0.45], [-0.19, -0.1, 3.92]]}, {"site": "Si", "mean": 2.91, "tensor": [[2.7, 0.17, 0], [-0.17, 2.7, 0], [0, 0, 3.35]]}, {"site": "S1", "mean": -2.04, "tensor": [[-1.75, -0.08, 0], [0.08, -1.75, 0], [0, 0, -2.61]]}, {"site": "S2", "mean": -2.51, "tensor": [[-3.01, -0.16, -0.09], [-0.27, -1.76, 0.17], [-0.04, 0.18, -2.77]]}, {"site": "S3", "mean": -2.02, "tensor": [[-2.39, 0.04, -0.02], [0.1, -1.97, 0.19], [-0.17, 0.15, -1.7]]}]}, "structure": {"cell": {"a": 9.945, "c": 5.742}, "sites": [["Na", "2a", 0, 0, 0], ["Y", "6c", 0.1315, 0.3623, 0.2849], ["Si", "2b", "1/3", "2/3", 0.8727], ["S", "2b", "1/3", "2/3", 0.5055], ["S", "6c", 0.0971, 0.2612, 0.7472], ["S", "6c", 0.1087, 0.5853, 0.0223]], "relaxed_in": "r²SCAN", "starting_structure": "a measured one from the Crystallography Open Database"}, "ground_state": {"method": "r²SCAN", "program": "dft", "energy_above_hull_meV_per_atom": 60, "magnetic_order": "none"}, "run_times": {"this_property": ["HSE06 single point (24 atoms, 12 k-points): 19 s on 16 vCPUs (AMD EPYC).", "HSE06 DFPT permittivity and Born charges with their ground state (24 atoms, 12 k-points, further k-points of its own for the field's response): 68 s on 32 vCPUs (Intel Xeon).", "Together these used 41 vCPU-minutes."]}}